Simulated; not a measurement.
{"formula": "Ag2HgTcF8", "space_group": "P2/m", "property": "effective masses", "method": {"name": "r²SCAN without spin–orbit coupling or phonons, as the bare bands' conductivity masses, averaged over each edge's carriers at 300 K", "program": "The DFT code and BoltzTraP2 26.3.1", "known_error": "We have no test on magnets or on bands as narrow as its holes', whose masses depend strongly on the functional, and whose real carriers often hop as small polarons."}, "notes": ["A carrier's mass is the harmonic mean over directions.", "The distance to the next band is the least at one k-point, among the states within 0.1 eV of the edge.", "Spin–orbit coupling on its heavy atoms can change the masses markedly.", "The moments are held in their order, which a real crystal may have lost at 300 K. Another order, even of nearly the same energy, can halve or double a heavy mass.", "Values are capped at 50 mₑ. A heavier mass is only rough, and the interpolation's noise can make it far too light.", "The remaining notes are on the crystal's structure and ground state.", "r²SCAN can choose the wrong magnetic order, or give one to a crystal that really has none."], "caution": "Some of these results are doubtful; see the notes after them.", "structure": {"cell": {"a": 4.881, "b": 7.409, "c": 5.27, "beta": 93.38}, "sites": [["Ag", "2i", 0, 0.2572, 0], ["Hg", "1g", 0.5, 0, 0.5], ["Tc", "1h", 0.5, 0.5, 0.5], ["F", "2m", 0.171, 0, 0.2454], ["F", "2n", 0.1677, 0.5, 0.2791], ["F", "4o", 0.3631, 0.3064, 0.7092]], "relaxed_in": "r²SCAN", "starting_structure": "a calculated one from the Alexandria database"}, "values": {"electron_mass_mₑ": 0.69, "electron_masses_by_direction_mₑ": {"at 3° from [101]": 0.46, "along [10−1]": 0.88, "along b": 0.93}, "electron_density_of_states_mass_mₑ": 0.71, "effective_density_of_conduction_states_at_300_K_per_cm3": 1.5e+19, "distance_to_the_next_conduction_band_of_its_spin_eV": 0.85, "hole_mass_mₑ": 6.8, "hole_masses_by_direction_mₑ": {"along b": 2.5, "at 8° from [101]": 31, "at 13° from [10−1]": "over 50"}, "hole_density_of_states_mass_mₑ": 8.4, "effective_density_of_valence_states_at_300_K_per_cm3": 6.1e+20, "distance_to_the_next_valence_band_of_its_spin_eV": 0.11}, "ground_state": {"method": "r²SCAN", "program": "dft", "energy_above_hull_meV_per_atom": 15, "magnetic_order": "antiferromagnetic"}, "notes_on_the_results": {"notes": ["Holes: 2.55 mₑ along b, 30.6 at 8° from [101] and 76 at 13° from [10−1], with a harmonic mean of 6.85. Their density-of-states mass, with all bands and valleys, is 8.44 mₑ. At the edge's own wavevector, the next band of its spin lies 0.28 eV lower. Among the states within 0.1 eV of the edge, that vertical distance falls to about 0.11 eV.", "The gap of these bands, 1.32 eV, is well under HSE06's, 2.84, so their edges may be other states than the real ones, or have other shapes.", "The magnetic cell is twice as large as the crystal's primitive cell. That folds the bands, so the next band can be the same one, brought from another wavevector.", "The remaining notes are on the crystal's structure and ground state.", "Without a U, the gap in r²SCAN of a compound with moments on an open d shell can be several times too narrow."]}, "run_times": {"this_property": ["r²SCAN single point with band energies, 5 runs (24 atoms, 112 k-points, spin-polarised): from 91 s (bands at 48 k-points) to 2.4 min (bands at 320 k-points) on 16 vCPUs (Intel Xeon), summing to 9.1 min.", "BoltzTraP2, band interpolation and Boltzmann transport (24 atoms, 14 bands, 466 irreducible k-points): 6 s on 4 vCPUs (AMD EPYC).", "Together these used 2.4 vCPU-hours."]}}